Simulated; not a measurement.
{"what": "The passage of one Cu atom through monolayer 1T-TiS₂ with two S vacancies, one in each face and as close as they can be.", "series": ["Metals through monolayer 1T-TiS₂ with two S vacancies, one in each face and as close as they can be (the metal changes)", "Cu through openings in monolayer 1T-TiS₂ (the opening changes)", "Cu through sheets with two chalcogen vacancies, one in each face and as close as they can be (the sheet changes)"], "method": "Plane-wave PAW DFT in our DFT code, with a smooth cutoff about 450 eV, Gaussian smearing of 0.05 eV, a dipole correction and a search for lower electronic states at each minimum and top. Structures, and every value that names no other method, are from r²SCAN+rVV10 on a shifted 2×2 k-mesh, at its own lattice constant. The values of HSE06+rVV10, rev-vdW-DF2, RPBE are single points at those structures, and not their own minima or saddles. HSE06's rVV10 has our DFT code's own fitted damping. RPBE has no dispersion. Each value under energies includes the change that r²SCAN+rVV10 gave on a shifted 4×4 k-mesh. The periodic cell is neutral, with one guest, and the sheet free-standing, with no substrate, metal film or field. Energies are static, with no zero-point or thermal terms, and with collinear spin and no spin–orbit coupling.", "search": "The learned potential PET-MAD-S 1.6 proposed the structures: it dropped the atom on up to ten spots of each face (or of one, where they're alike) and put it at 16 random places in the sheet, all within 3.2 Å of the defect's middle, and relaxed 7 ways through, of which 2 had their minima relaxed in DFT. The minima and tops given here were then relaxed in r²SCAN+rVV10, with every atom free and the cell fixed, the tops by a climbing elastic band. The atom was also dropped into the widest channel in r²SCAN+rVV10 itself. The path is the lowest over all those hops, which may be joined through copies by symmetry. Hops that looked far lower than the highest weren't climbed. No path was tried on which the atom stays behind in place of one of the sheet's, so a lower route may exist.", "lab_check": "The barriers are unchecked, as we found no measured one for a metal's passage through a known opening. Against related measurements, mostly on supported sheets or bulk crystals, r²SCAN+rVV10 missed two of our marks. Taking a top under the free atom's energy plus 0.3 eV as passable, it gave 4 of 5 reported outcomes (3 of them inferred with DFT's help), but not the only one that was blocked, Au at bilayer silica. For K on graphene it gave a binding 46% (0.46 eV) stronger, and a height just over 7% lower, than those on graphite, against marks of 25% and 7%. It met our marks on 6 bond lengths in graphene's holes (1.2% off on average; 4 are EXAFS fits of N-doped carbon powders) and on adatoms' sites and magnetism (5 of 6 right, but not Co's site).", "known_errors": "The search can miss a lower path or minimum. A second one, with other random starts and twice the effort, moved 5 of 58 random cases' barriers by over 0.1 eV: one down by 0.4 eV (53%), and four up by 8 to 14%. Another learned potential led DFT to a barrier over 0.1 eV lower in 2 of 27 (by 4 to 5%), and to such a deeper minimum in 1 of 28 (by 7% of its binding). Cells about twice as large moved 10 barriers by 0.05 eV on average (1.5% of their mean, but 45% of the smallest), and their binding energies by up to 7%, though the cases that depend most on the k-mesh weren't among them. In 4 cases VASP, on the same structures, differed by up to 0.02 eV in the barrier (at most 8%) and up to 0.13 eV in the binding energy (29% of that one).", "definitions": "A minimum counts if the guest has pulled none of the sheet's atoms from its place and lies within 4.0 Å of the defect's axis, or else only where no other was found. A landing is the lowest such one that an atom dropped from that side relaxed into, which can lie within the sheet, or at which the proposed paths stopped at over 1.9 Å from the middle on that side, if the way from there has the same top. A barrier is the path's top over that landing, so it leaves out the energy to get away again afterwards. The binding energy is the free atom's and the empty sheet's, less that of the deepest minimum that counts, which needn't lie on the path. A height is over the sheet's middle plane, as that lies about the atom. The solid metal is fcc Cu.", "empty_sheet": {"cell": "Ti16S30", "unstrained_lattice_constant_A": 3.411, "faces_are_alike": true, "widest_straight_channel_radius_to_the_nuclei_A": 2.22, "cell_moment_muB": {"r²SCAN+rVV10": 4.0, "HSE06+rVV10": 4.0, "rev-vdW-DF2": 3.29, "RPBE": 3.78}, "work_function_of_the_upper_face_eV": 5.61, "about": "This is the lowest form that was found from starts near the plain cut. One whose atoms have hopped to other sites could be lower.", "largest_move_as_the_opening_relaxed_A": 0.51}, "free_atom_moment_muB": {"r²SCAN+rVV10": 1.0, "HSE06+rVV10": 1.0, "rev-vdW-DF2": 1.0, "RPBE": 1.0}, "outcome": "A trap lies on the path, out of which the atom has to climb about 1.1 eV in r²SCAN+rVV10, more than the barrier from above. In r²SCAN+rVV10 the cell's moment is 3 μB at the upper landing and 5 at the top, so the barrier assumes that the spin changes freely on the way. In its deepest minimum the guest has opened a bond of the sheet, and pushed one S 2.2 Å from its site. That minimum still counts, as each atom keeps at least half of its bonds.", "energies": {"barrier_from_above_eV": {"r²SCAN+rVV10": 0.7, "HSE06+rVV10": 0.41, "rev-vdW-DF2": 0.63, "RPBE": 0.66}, "top_over_the_free_atom_eV": {"r²SCAN+rVV10": -2.61, "HSE06+rVV10": -2.32, "rev-vdW-DF2": -2.24, "RPBE": -1.55}, "top_over_the_deepest_minimum_eV": {"r²SCAN+rVV10": 1.06, "HSE06+rVV10": 0.85, "rev-vdW-DF2": 0.9, "RPBE": 1.03}, "top_over_the_solid_metal_eV": {"r²SCAN+rVV10": 1.53}, "deepest_minimum_over_an_adatom_on_the_perfect_sheet_eV": {"HSE06+rVV10": -0.33, "rev-vdW-DF2": -0.03, "RPBE": -0.03}, "top_over_an_adatom_on_the_perfect_sheet_eV": {"r²SCAN+rVV10": 0.97, "HSE06+rVV10": 0.52, "rev-vdW-DF2": 0.87, "RPBE": 1.0}}, "landing_from_above": {"height_A": 1.16, "nearest_neighbours_A": {"S": [2.2, 2.2], "Ti": [2.51, 2.51, 2.88]}, "guest_hirshfeld_moment_muB": 0.0, "guest_bader_charge_e": -0.15, "largest_move_of_a_sheet_atom_A": 0.22, "cell_moment_muB": {"r²SCAN+rVV10": 3.0, "HSE06+rVV10": 3.0, "rev-vdW-DF2": 2.42, "RPBE": 2.8}, "work_function_of_the_upper_face_eV": 5.55}, "deepest_minimum": {"height_A": 1.56, "nearest_neighbours_A": {"S": [2.13, 2.19, 2.2], "Ti": [2.63, 2.79, 2.88]}, "guest_hirshfeld_moment_muB": 0.01, "guest_bader_charge_e": 0.44, "sheet_bonds_opened": ["S–Ti from 2.51 to 4.09 Å"], "sheet_bonds_made": ["S–Ti from 4.42 to 2.51 Å"], "largest_move_of_a_sheet_atom_A": 2.23, "cell_moment_muB": {"r²SCAN+rVV10": 5.0, "HSE06+rVV10": 3.0, "rev-vdW-DF2": 1.94, "RPBE": 2.02}, "about_the_moments": "On so coarse a k-mesh a hybrid can give a sheet with little or no gap a false moment.", "work_function_of_the_upper_face_eV": 5.33}, "top_of_the_path": {"height_A": 0.0, "nearest_neighbours_A": {"S": [2.19, 2.19], "Ti": [2.53, 2.53]}, "guest_hirshfeld_moment_muB": 0.03, "guest_bader_charge_e": 0.31, "largest_move_of_a_sheet_atom_A": 0.6, "cell_moment_muB": {"r²SCAN+rVV10": 5.0, "HSE06+rVV10": 5.0, "rev-vdW-DF2": 2.53, "RPBE": 2.87}, "work_function_of_the_upper_face_eV": 5.52, "energy_of_bending_the_sheet_alone_eV": 0.9}, "path": {"about": "From above to below, in r²SCAN+rVV10, without the finer mesh. Energies count from the landing from above, and the images' include the smearing's entropy.", "steps": [{"minimum_eV": 0.0, "height_A": 1.16, "nearest_neighbours_A": {"S": [2.2, 2.2], "Ti": [2.51, 2.51, 2.88]}}, {"hop": "climbed", "top_eV": 0.65, "images_height_A": [1.16, 1.02, 0.79, 0.85, 1.56], "images_eV": [0.0, 0.17, 0.66, -0.14, -0.38], "images_cell_moment_muB": [3.0, 3.0, 3.0, 5.0, 5.0]}, {"minimum_eV": -0.37, "height_A": 1.56, "nearest_neighbours_A": {"S": [2.13, 2.19, 2.2], "Ti": [2.63, 2.79, 2.88]}}, {"hop": "climbed", "top_eV": 0.7, "images_height_A": [1.56, 0.94, 0.45, 0.0, -0.3, -0.67, -1.06, -1.56], "images_eV": [-0.38, -0.22, 0.16, 0.7, 0.34, -0.02, -0.29, -0.38], "images_cell_moment_muB": [5.0, 5.0, 5.0, 5.0, 5.0, 5.0, 5.0, 5.0]}, {"minimum_eV": -0.37, "height_A": -1.56, "nearest_neighbours_A": {"S": [2.13, 2.19, 2.2], "Ti": [2.63, 2.79, 2.88]}}, {"hop": "a copy of another by symmetry", "top_eV": 0.65, "images_height_A": [-1.56, -0.85, -0.79, -1.02, -1.16], "images_eV": [-0.38, -0.14, 0.66, 0.17, 0.0], "images_cell_moment_muB": [5.0, 5.0, 3.0, 3.0, 3.0]}, {"minimum_eV": 0.0, "height_A": -1.16, "nearest_neighbours_A": {"S": [2.2, 2.2], "Ti": [2.51, 2.51, 2.88]}}], "crosses_this_far_from_the_axis_A": 0.0, "higher_paths_tops_eV": [0.93]}, "structures": {"about": "Cartesian positions in Å, from r²SCAN+rVV10, of the guest and of 24 of the sheet's atoms about its way.", "cell": [[13.645, 0.0, 0.0], [-6.822, 11.817, 0.0], [0.0, 0.0, 17.0]], "empty": ["Ti -1.10 1.92 0.00", "Ti -2.64 4.57 0.00", "S -0.89 3.58 1.48", "S -2.65 2.56 -1.48", "Ti 2.64 -4.57 0.00", "Ti 1.10 -1.92 0.00", "S 2.65 -2.56 1.48", "S 0.89 -3.58 -1.48", "Ti 2.85 1.65 -0.14", "S 4.23 0.52 1.38", "S 2.38 -0.47 -1.25", "Ti 0.89 4.48 -0.01", "S 2.57 3.41 1.38", "S 0.79 2.30 -1.25", "Ti 4.32 -1.47 -0.01", "S 4.38 2.52 -1.50", "S -4.38 -2.52 1.50", "Ti -4.32 1.47 0.01", "S -2.38 0.47 1.25", "S -4.23 -0.52 -1.38", "Ti -0.89 -4.48 0.01", "Ti -2.85 -1.65 0.14", "S -0.79 -2.30 1.25", "S -2.57 -3.41 -1.38"], "landing_from_above": ["Cu -0.49 -0.28 1.17", "Ti -0.96 1.87 -0.02", "Ti -2.63 4.55 -0.01", "S -0.85 3.54 1.45", "S -2.63 2.50 -1.46", "Ti 2.62 -4.55 -0.02", "Ti 1.14 -1.77 -0.03", "S 2.64 -2.51 1.45", "S 0.85 -3.53 -1.46", "Ti 2.76 1.60 -0.19", "S 4.20 0.52 1.34", "S 2.48 -0.49 -1.39", "Ti 0.89 4.51 -0.05", "S 2.55 3.38 1.34", "S 0.81 2.39 -1.39", "Ti 4.34 -1.49 -0.06", "S 4.34 2.50 -1.49", "S -4.41 -2.55 1.56", "Ti -4.26 1.50 0.00", "S -2.52 0.54 1.40", "S -4.20 -0.54 -1.31", "Ti -0.84 -4.44 -0.01", "Ti -2.85 -1.65 0.25", "S -0.79 -2.45 1.40", "S -2.56 -3.37 -1.32"], "deepest_minimum": ["Cu -0.75 -0.40 1.66", "Ti -1.39 1.91 0.56", "Ti -2.61 4.64 -0.03", "S -0.87 3.79 1.62", "S -2.47 2.46 -1.31", "Ti 2.60 -4.49 -0.15", "Ti 1.13 -1.68 -0.12", "S 2.66 -2.45 1.30", "S 0.85 -3.42 -1.56", "Ti 2.93 1.39 -0.15", "S 4.34 0.46 1.31", "S 2.62 -0.50 -1.59", "Ti 0.86 4.81 0.16", "S 2.48 3.33 1.16", "S 0.57 0.73 0.32", "Ti 4.38 -1.50 -0.22", "S 4.32 2.49 -1.59", "S -4.40 -2.52 1.54", "Ti -4.42 1.54 -0.01", "S -2.75 0.51 1.78", "S -4.10 -0.48 -1.30", "Ti -0.86 -4.51 -0.12", "Ti -2.82 -1.65 0.26", "S -0.74 -2.51 1.35", "S -2.54 -3.31 -1.38"], "top_of_the_path": ["Cu 0.00 0.00 0.01", "Ti -1.36 2.09 0.45", "Ti -2.65 4.64 0.10", "S -0.95 3.82 1.79", "S -2.66 2.58 -1.30", "Ti 2.65 -4.64 -0.10", "Ti 1.36 -2.09 -0.45", "S 2.66 -2.58 1.30", "S 0.95 -3.82 -1.79", "Ti 2.86 1.56 -0.06", "S 4.24 0.45 1.39", "S 2.58 -0.44 -1.47", "Ti 0.86 4.60 0.26", "S 2.57 3.37 1.44", "S 0.55 1.94 -0.84", "Ti 4.37 -1.49 -0.09", "S 4.33 2.49 -1.46", "S -4.33 -2.49 1.46", "Ti -4.37 1.49 0.09", "S -2.58 0.44 1.47", "S -4.24 -0.45 -1.40", "Ti -0.86 -4.60 -0.26", "Ti -2.86 -1.56 0.06", "S -0.55 -1.94 0.84", "S -2.57 -3.37 -1.44"]}, "run_times": ["relaxation with r²SCAN+rVV10 in our DFT code (3 atoms): 6 s on 8 vCPUs (AMD EPYC).", "starting structures, relaxed by the learned potential PET-MAD-S 1.6 (46 atoms): 52 s on 4 vCPUs (AMD EPYC).", "r²SCAN+rVV10 relaxations in our DFT code, with searches for lower electronic states, 25 runs (46 to 47 atoms): 158 to 525 s each on 16 vCPUs (AMD EPYC).", "a search for resting places and paths, by the learned potential PET-MAD-S 1.6 (47 atoms): 328 s on 8 vCPUs (AMD EPYC).", "r²SCAN+rVV10 climbing elastic band in our DFT code, with a search for lower electronic states at its top, 3 runs (47 atoms): 637 to 1,248 s each on 16 vCPUs (AMD EPYC).", "single points in our DFT code, with searches for lower electronic states, by r²SCAN+rVV10, rev-vdW-DF2, RPBE, 5 runs (1 to 47 atoms): 31 to 883 s each on 16 vCPUs (AMD EPYC).", "HSE06+rVV10 single point in our DFT code, started from r²SCAN+rVV10's, with searches for lower electronic states, 5 runs (1 to 47 atoms): 22 to 77 s each on one H200.", "single points in our DFT code, with searches for lower electronic states, by r²SCAN+rVV10 (46 atoms): 174 s on 16 vCPUs (AMD EPYC).", "r²SCAN+rVV10 relaxation of the solid metal in our DFT code (1 atoms): 8 s on 8 vCPUs (AMD EPYC)."]}